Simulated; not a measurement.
{"material": "Al₃Sc(111) on Ta₂B(101) (CuAl₂ structure)", "family": "metal films on ceramics with which they would react", "design": {"metal": "Al3Sc(111)", "substrate": "Ta2B(101)"}, "interface": "Al₃Sc(111) on Ta₂B(101) (CuAl₂ structure)", "metal_structure": "L1₂", "model": "A clean film on a clean face, at 0 K. It is strained to a common cell with at least six of its atoms to a layer, and never to a smaller one or a multiple of that, even where the two lattices match, so it usually meets the face at many different sites. The work of adhesion is the work to part them, or twice the metal's surface energy if that is less. The contact angle follows from it by the Young–Dupré equation.", "method": "r²SCAN+rVV10 with PAW at 450 eV, in the DFT code. The learned potential PET-MAD searched for the face's reconstruction and the film's placing, and DFT relaxed the lowest that it found, with the ceramic's lower half held and the film's outer layers rigid. There is no dipole correction. Each material's crystal and surface energy, and an insulator's band edges, were calculated once beforehand, and aren't among this design's timed runs.", "check_against_measurements": {"summary": "This method failed its check. On 45 pairs that would react, changes in the work of adhesion were 1.3 J/m² from those of liquid drops, mostly read at second hand, where 0.45 was allowed and predicting none gives 0.94. Under half of the large changes had the right sign. The drops' works were divided by 0.78, for temperature. A real drop lies on the products of its reaction, while this film lies on the unreacted crystal. The angle was not scored, and the height and any barrier are unchecked.", "properties": {}}, "known_limit": "The work to part is the strained film's, while the metal's surface energy is the unstrained one. The contact angle, the cap on the work of adhesion and any interface energy therefore mix the two, and may be biased where the strain changes the film's area by over 5%, as it does in this cell. The size of that bias wasn't calculated.", "warnings": ["To fit the cell, the film is strained by over 7% in one direction, far more than a thick film would hold. The work to part is that strained film's, while the metal's surface energy, which sets the contact angle and caps the work of adhesion, is the unstrained one.", "The film is perfectly ordered, and none of its elements is let gather at a face. Its contact angle is only formal."], "caution": "Some of these results are doubtful; see the notes after them.", "work_of_adhesion_J_per_m2": 3.0, "work_to_part_J_per_m2": 3.63, "work_to_part_before_sides_relax_J_per_m2": 4.43, "work_to_part_by_PET_MAD_J_per_m2": 3.02, "given_back_as_sides_relax_J_per_m2": {"film": 0.68, "ceramic": 0.12}, "contact_angle_degrees": 0, "metal_surface_energy_J_per_m2": 1.5, "ceramic_surface_energy_mean_of_both_faces_J_per_m2": 3.65, "first_layer_above_highest_ceramic_atom_angstrom": 1.92, "first_layer_to_nearest_ceramic_atom": {"Al–Ta": {"least_angstrom": 2.58, "mean_angstrom": 2.71, "film_atoms": 15, "film_atoms_near_the_least": 15, "near_means_within_angstrom": 0.35}, "Al–B": {"least_angstrom": 2.22, "mean_angstrom": 3.02, "film_atoms": 15, "film_atoms_near_the_least": 4, "near_means_within_angstrom": 0.35}, "Sc–Ta": {"least_angstrom": 2.71, "mean_angstrom": 2.89, "film_atoms": 5, "film_atoms_near_the_least": 5, "near_means_within_angstrom": 0.35}, "Sc–B": {"least_angstrom": 2.63, "mean_angstrom": 3.16, "film_atoms": 5, "film_atoms_near_the_least": 1, "near_means_within_angstrom": 0.35}}, "in_the_top_angstrom_of_a_cell_of_the_bare_face": "2 Ta and 1 B", "area_angstrom2": 130.7, "film_principal_strains": [-0.0112, -0.0829], "angle_as_laid_between_film_shortest_in_plane_bond_and_face_shortest_repeat_degrees": 19.4, "k_mesh": [3, 2, 1], "crystals": ["Ta₂B is indexed in I4/mcm, with a = 5.775 Å, c = 4.853 Å, as DFT relaxed it. It started from the Crystallography Open Database's entry 1511330, which PET-MAD relaxed first.", "Al₃Sc is indexed in Pm-3m, with a = 4.079 Å, as DFT relaxed it. It started from the Materials Project's entry mp-2121, which PET-MAD relaxed first."], "structure_relaxed_by_PET_MAD": {"cell_angstrom": [[9.5, 0.0, 0.0], [-3.718, 13.757, 0.0], [0.0, 0.0, 30.197]], "elements": ["Ta", "Ta", "Ta", "Ta", "Ta", "Ta", "B", "B", "B", "B", "B", "B", "Ta", "Ta", "Ta", "Ta", "Ta", "Ta", "Ta", "Ta", "Ta", "Ta", "Ta", "Ta", "B", "B", "B", "B", "B", "B", "Ta", "Ta", "Ta", "Ta", "Ta", "Ta", "Ta", "Ta", "Ta", "Ta", "Ta", "Ta", "B", "B", "B", "B", "B", "B", "Ta", "Ta", "Ta", "Ta", "Ta", "Ta", "Ta", "Ta", "Ta", "Ta", "Ta", "Ta", "B", "B", "B", "B", "B", "B", "Ta", "Ta", "Ta", "Ta", "Ta", "Ta", "Ta", "Ta", "Ta", "Ta", "Ta", "Ta", "B", "B", "B", "B", "B", "B", "Ta", "Ta", "Ta", "Ta", "Ta", "Ta", "Ta", "Ta", "Ta", "Ta", "Ta", "Ta", "B", "B", "B", "B", "B", "B", "Ta", "Ta", "Ta", "Ta", "Ta", "Ta", "Al", "Al", "Al", "Al", "Al", "Al", "Al", "Al", "Al", "Al", "Al", "Al", "Al", "Al", "Al", "Sc", "Sc", "Sc", "Sc", "Sc", "Al", "Al", "Al", "Al", "Al", "Al", "Al", "Al", "Al", "Al", "Al", "Al", "Al", "Al", "Al", "Sc", "Sc", "Sc", "Sc", "Sc", "Al", "Al", "Al", "Al", "Al", "Al", "Al", "Al", "Al", "Al", "Al", "Al", "Al", "Al", "Al", "Sc", "Sc", "Sc", "Sc", "Sc", "Al", "Al", "Al", "Al", "Al", "Al", "Al", "Al", "Al", "Al", "Al", "Al", "Al", "Al", "Al", "Sc", "Sc", "Sc", "Sc", "Sc"], "positions_angstrom": [[2.738, 3.954, 5.5], [1.499, 8.539, 5.5], [0.26, 13.125, 5.5], [7.488, 3.954, 5.5], [6.249, 8.539, 5.5], [5.01, 13.125, 5.5], [0.295, 3.438, 5.976], [-0.944, 8.023, 5.976], [-2.184, 12.609, 5.976], [5.045, 3.438, 5.976], [3.806, 8.023, 5.976], [2.567, 12.609, 5.976], [1.56, 1.172, 6.018], [0.321, 5.758, 6.018], [-0.918, 10.343, 6.018], [6.31, 1.172, 6.018], [5.071, 5.758, 6.018], [3.832, 10.343, 6.018], [3.934, 1.755, 7.234], [2.695, 6.34, 7.234], [1.456, 10.926, 7.234], [8.684, 1.755, 7.234], [7.445, 6.34, 7.234], [6.206, 10.926, 7.234], [-0.68, 4.171, 7.446], [-1.919, 8.757, 7.446], [-3.158, 13.342, 7.446], [4.07, 4.171, 7.446], [2.831, 8.757, 7.446], [1.592, 13.342, 7.446], [1.626, 3.683, 7.908], [0.387, 8.269, 7.908], [-0.852, 12.854, 7.908], [6.376, 3.683, 7.908], [5.137, 8.269, 7.908], [3.898, 12.854, 7.908], [1.497, 1.217, 9.08], [0.258, 5.802, 9.08], [-0.981, 10.388, 9.08], [6.247, 1.217, 9.08], [5.008, 5.802, 9.08], [3.769, 10.388, 9.08], [3.834, 0.708, 9.565], [2.595, 5.293, 9.565], [1.355, 9.879, 9.565], [8.584, 0.708, 9.565], [7.345, 5.293, 9.565], [6.106, 9.879, 9.565], [3.889, 3.084, 9.727], [2.649, 7.669, 9.727], [1.41, 12.255, 9.727], [8.639, 3.084, 9.727], [7.399, 7.669, 9.727], [6.16, 12.255, 9.727], [1.476, 3.63, 11.028], [0.242, 8.214, 11.012], [-0.992, 12.806, 11.003], [6.225, 3.636, 11.035], [4.998, 8.211, 11.018], [3.758, 12.806, 10.999], [2.814, 1.448, 11.103], [1.571, 6.027, 11.106], [0.343, 10.61, 11.088], [7.564, 1.448, 11.1], [6.317, 6.032, 11.113], [5.096, 10.609, 11.091], [0.374, 0.984, 11.641], [-0.879, 5.555, 11.654], [-2.096, 10.135, 11.636], [5.125, 0.991, 11.64], [3.884, 5.559, 11.65], [2.655, 10.143, 11.627], [3.696, 3.098, 12.82], [2.496, 7.687, 12.783], [1.267, 12.272, 12.759], [8.452, 3.096, 12.818], [7.238, 7.678, 12.824], [6.018, 12.269, 12.762], [1.251, 2.604, 13.37], [0.031, 7.18, 13.326], [-1.177, 11.784, 13.294], [5.995, 2.625, 13.356], [4.81, 7.205, 13.384], [3.573, 11.79, 13.287], [2.647, 0.464, 13.437], [1.385, 5.029, 13.47], [0.196, 9.629, 13.438], [7.413, 0.478, 13.428], [6.128, 5.067, 13.51], [4.947, 9.641, 13.45], [0.249, 0.993, 14.882], [-1.004, 5.629, 14.915], [-2.177, 10.199, 14.82], [5.049, 0.968, 14.824], [3.684, 5.654, 14.855], [2.587, 10.196, 14.804], [0.248, 3.356, 14.796], [-0.893, 7.975, 14.735], [-2.129, 12.548, 14.672], [4.961, 3.389, 14.78], [3.822, 7.992, 14.719], [2.611, 12.562, 14.655], [2.586, 2.761, 15.313], [1.432, 7.454, 15.196], [0.211, 12.012, 15.216], [7.278, 2.938, 15.294], [6.155, 7.569, 15.354], [4.973, 12.069, 15.198], [7.042, 3.863, 17.776], [11.409, 1.027, 17.429], [7.122, 9.308, 17.52], [11.903, 6.619, 17.578], [12.139, 12.115, 16.856], [16.352, 1.028, 17.187], [7.459, 12.08, 16.928], [7.184, 6.515, 17.606], [11.787, 4.014, 17.616], [11.963, 9.272, 17.425], [14.261, 2.563, 17.03], [9.06, -0.238, 17.493], [14.258, 7.916, 17.611], [9.552, 5.349, 17.499], [9.777, 10.828, 17.618], [9.345, 2.631, 17.432], [13.735, -0.156, 17.657], [9.424, 8.064, 17.365], [14.267, 5.213, 17.558], [4.904, 10.686, 17.599], [10.124, 3.87, 19.915], [14.662, 1.127, 19.918], [10.471, 9.35, 19.873], [5.541, 6.587, 19.973], [5.924, 12.112, 19.896], [9.876, 1.105, 19.879], [10.665, 12.107, 19.957], [10.304, 6.627, 19.895], [14.858, 3.833, 19.953], [5.719, 9.354, 19.94], [7.654, 2.46, 19.959], [12.107, -0.286, 19.92], [8.003, 7.982, 19.896], [12.583, 5.223, 19.939], [12.917, 10.726, 19.954], [12.377, 2.457, 19.949], [7.362, -0.298, 19.862], [12.773, 7.992, 19.999], [7.838, 5.236, 20.038], [8.177, 10.724, 19.962], [8.286, 1.078, 22.342], [9.111, 12.083, 22.342], [8.698, 6.581, 22.342], [13.242, 3.829, 22.342], [13.655, 9.332, 22.342], [8.492, 3.829, 22.342], [13.036, 1.078, 22.342], [8.905, 9.332, 22.342], [13.448, 6.581, 22.342], [4.361, 12.083, 22.342], [10.764, 2.454, 22.342], [15.307, -0.298, 22.342], [11.177, 7.956, 22.342], [6.22, 5.205, 22.342], [6.633, 10.708, 22.342], [15.514, 2.454, 22.342], [10.557, -0.298, 22.342], [6.427, 7.956, 22.342], [10.97, 5.205, 22.342], [11.383, 10.708, 22.342], [6.909, 3.829, 24.697], [11.452, 1.078, 24.697], [7.322, 9.332, 24.697], [11.865, 6.581, 24.697], [12.278, 12.083, 24.697], [16.202, 1.078, 24.697], [7.528, 12.083, 24.697], [7.115, 6.581, 24.697], [11.659, 3.829, 24.697], [12.072, 9.332, 24.697], [13.93, 2.454, 24.697], [8.974, -0.298, 24.697], [14.343, 7.956, 24.697], [9.387, 5.205, 24.697], [9.8, 10.708, 24.697], [9.18, 2.454, 24.697], [13.724, -0.298, 24.697], [9.593, 7.956, 24.697], [14.137, 5.205, 24.697], [5.05, 10.708, 24.697]]}, "structure_relaxed_by_DFT": {"cell_angstrom": [[9.5, 0.0, 0.0], [-3.718, 13.757, 0.0], [0.0, 0.0, 30.197]], "elements": ["Ta", "Ta", "Ta", "Ta", "Ta", "Ta", "B", "B", "B", "B", "B", "B", "Ta", "Ta", "Ta", "Ta", "Ta", "Ta", "Ta", "Ta", "Ta", "Ta", "Ta", "Ta", "B", "B", "B", "B", "B", "B", "Ta", "Ta", "Ta", "Ta", "Ta", "Ta", "Ta", "Ta", "Ta", "Ta", "Ta", "Ta", "B", "B", "B", "B", "B", "B", "Ta", "Ta", "Ta", "Ta", "Ta", "Ta", "Ta", "Ta", "Ta", "Ta", "Ta", "Ta", "B", "B", "B", "B", "B", "B", "Ta", "Ta", "Ta", "Ta", "Ta", "Ta", "Ta", "Ta", "Ta", "Ta", "Ta", "Ta", "B", "B", "B", "B", "B", "B", "Ta", "Ta", "Ta", "Ta", "Ta", "Ta", "Ta", "Ta", "Ta", "Ta", "Ta", "Ta", "B", "B", "B", "B", "B", "B", "Ta", "Ta", "Ta", "Ta", "Ta", "Ta", "Al", "Al", "Al", "Al", "Al", "Al", "Al", "Al", "Al", "Al", "Al", "Al", "Al", "Al", "Al", "Sc", "Sc", "Sc", "Sc", "Sc", "Al", "Al", "Al", "Al", "Al", "Al", "Al", "Al", "Al", "Al", "Al", "Al", "Al", "Al", "Al", "Sc", "Sc", "Sc", "Sc", "Sc", "Al", "Al", "Al", "Al", "Al", "Al", "Al", "Al", "Al", "Al", "Al", "Al", "Al", "Al", "Al", "Sc", "Sc", "Sc", "Sc", "Sc", "Al", "Al", "Al", "Al", "Al", "Al", "Al", "Al", "Al", "Al", "Al", "Al", "Al", "Al", "Al", "Sc", "Sc", "Sc", "Sc", "Sc"], "positions_angstrom": [[2.738, 3.954, 5.5], [1.499, 8.539, 5.5], [0.26, 13.125, 5.5], [7.488, 3.954, 5.5], [6.249, 8.539, 5.5], [5.01, 13.125, 5.5], [0.295, 3.438, 5.976], [-0.944, 8.023, 5.976], [-2.184, 12.609, 5.976], [5.045, 3.438, 5.976], [3.806, 8.023, 5.976], [2.567, 12.609, 5.976], [1.56, 1.172, 6.018], [0.321, 5.758, 6.018], [-0.918, 10.343, 6.018], [6.31, 1.172, 6.018], [5.071, 5.758, 6.018], [3.832, 10.343, 6.018], [3.934, 1.755, 7.234], [2.695, 6.34, 7.234], [1.456, 10.926, 7.234], [8.684, 1.755, 7.234], [7.445, 6.34, 7.234], [6.206, 10.926, 7.234], [-0.68, 4.171, 7.446], [-1.919, 8.757, 7.446], [-3.158, 13.342, 7.446], [4.07, 4.171, 7.446], [2.831, 8.757, 7.446], [1.592, 13.342, 7.446], [1.626, 3.683, 7.908], [0.387, 8.269, 7.908], [-0.852, 12.854, 7.908], [6.376, 3.683, 7.908], [5.137, 8.269, 7.908], [3.898, 12.854, 7.908], [1.497, 1.217, 9.08], [0.258, 5.802, 9.08], [-0.981, 10.388, 9.08], [6.247, 1.217, 9.08], [5.008, 5.802, 9.08], [3.769, 10.388, 9.08], [3.834, 0.708, 9.565], [2.595, 5.293, 9.565], [1.355, 9.879, 9.565], [8.584, 0.708, 9.565], [7.345, 5.293, 9.565], [6.106, 9.879, 9.565], [3.889, 3.084, 9.727], [2.649, 7.669, 9.727], [1.41, 12.255, 9.727], [8.639, 3.084, 9.727], [7.399, 7.669, 9.727], [6.16, 12.255, 9.727], [1.479, 3.646, 10.999], [0.258, 8.232, 10.988], [-0.99, 12.813, 10.976], [6.229, 3.646, 11.001], [5.005, 8.233, 10.992], [3.756, 12.809, 10.996], [2.784, 1.468, 11.12], [1.544, 6.067, 11.145], [0.315, 10.641, 11.137], [7.533, 1.466, 11.13], [6.293, 6.065, 11.135], [5.059, 10.636, 11.126], [0.354, 0.971, 11.62], [-0.885, 5.547, 11.609], [-2.115, 10.132, 11.609], [5.1, 0.969, 11.63], [3.867, 5.552, 11.618], [2.643, 10.142, 11.626], [3.737, 3.09, 12.791], [2.572, 7.69, 12.797], [1.3, 12.258, 12.795], [8.488, 3.09, 12.79], [7.319, 7.688, 12.792], [6.027, 12.25, 12.76], [1.3, 2.59, 13.319], [0.129, 7.184, 13.228], [-1.171, 11.771, 13.242], [6.027, 2.604, 13.329], [4.875, 7.184, 13.262], [3.592, 11.775, 13.323], [2.66, 0.433, 13.395], [1.441, 4.997, 13.422], [0.229, 9.595, 13.429], [7.37, 0.438, 13.433], [6.166, 5.016, 13.424], [4.947, 9.59, 13.459], [0.227, 0.952, 14.664], [-0.959, 5.629, 14.641], [-2.203, 10.122, 14.678], [4.953, 1.02, 14.818], [3.811, 5.626, 14.724], [2.596, 10.141, 14.837], [0.272, 3.338, 14.722], [-0.869, 7.968, 14.825], [-2.14, 12.511, 14.668], [5.004, 3.407, 14.723], [3.865, 7.99, 14.844], [2.595, 12.544, 14.812], [2.646, 2.901, 15.326], [1.458, 7.313, 15.2], [0.15, 11.982, 15.18], [7.378, 2.958, 15.295], [6.216, 7.329, 15.238], [5.001, 12.023, 15.244], [7.115, 2.76, 17.855], [11.94, 0.315, 16.223], [7.407, 8.548, 17.357], [12.048, 5.759, 17.29], [12.476, 11.497, 17.18], [16.696, 0.405, 16.339], [7.622, 11.435, 17.044], [7.348, 5.511, 17.217], [11.873, 3.146, 17.901], [12.031, 8.617, 17.417], [14.114, 1.574, 17.51], [9.166, -1.074, 17.755], [14.366, 7.016, 17.436], [9.823, 4.392, 16.673], [9.688, 9.563, 16.32], [9.598, 1.645, 17.539], [13.843, -1.115, 17.768], [9.631, 7.076, 17.656], [14.405, 4.251, 17.209], [5.094, 9.818, 17.172], [10.276, 2.96, 20.016], [14.795, 0.258, 19.985], [10.668, 8.496, 19.949], [5.741, 5.728, 19.812], [6.089, 11.208, 19.93], [10.06, 0.197, 19.968], [10.88, 11.23, 19.998], [10.513, 5.709, 19.936], [15.026, 2.982, 19.93], [5.912, 8.499, 19.838], [7.847, 1.609, 20.036], [12.29, -1.171, 20.018], [8.186, 7.115, 19.964], [12.812, 4.392, 19.99], [13.137, 9.875, 19.856], [12.536, 1.581, 20.024], [7.519, -1.136, 19.924], [12.946, 7.14, 19.869], [8.042, 4.382, 19.945], [8.406, 9.867, 19.731], [8.486, 0.219, 22.348], [9.312, 11.224, 22.348], [8.899, 5.722, 22.348], [13.443, 2.97, 22.348], [13.856, 8.473, 22.348], [8.693, 2.97, 22.348], [13.236, 0.219, 22.348], [9.106, 8.473, 22.348], [13.649, 5.722, 22.348], [4.562, 11.224, 22.348], [10.964, 1.595, 22.348], [15.508, -1.157, 22.348], [11.377, 7.097, 22.348], [6.421, 4.346, 22.348], [6.834, 9.849, 22.348], [15.714, 1.595, 22.348], [10.758, -1.157, 22.348], [6.627, 7.097, 22.348], [11.171, 4.346, 22.348], [11.584, 9.849, 22.348], [7.109, 2.97, 24.703], [11.653, 0.219, 24.703], [7.522, 8.473, 24.703], [12.066, 5.722, 24.703], [12.479, 11.224, 24.703], [16.403, 0.219, 24.703], [7.729, 11.224, 24.703], [7.316, 5.722, 24.703], [11.859, 2.97, 24.703], [12.272, 8.473, 24.703], [14.131, 1.595, 24.703], [9.175, -1.157, 24.703], [14.544, 7.098, 24.703], [9.588, 4.346, 24.703], [10.0, 9.849, 24.703], [9.381, 1.595, 24.703], [13.925, -1.157, 24.703], [9.794, 7.097, 24.703], [14.338, 4.346, 24.703], [5.25, 9.849, 24.703]]}, "work_of_adhesion_is_capped": "The calculated work to part is larger than the metal's own work of cohesion, so the work of adhesion is the latter. The work to part is the interface's, and a margin of under about 0.1 J/m² doesn't settle which would break first.", "notes_on_the_results": {"warnings": ["The first layer has been pulled out of shape. For 2 of its 15 Al, the nearest atom of the film's other layers is 3.92 to 4.05 Å away, against 2.81 Å as it was laid. Parting the film just behind that layer wasn't calculated.", "By PET-MAD's energies of known phases, these two would react, by 0.04 eV an atom. This is their contact before any new phase has grown."]}, "run_times": ["search of a film's placings with PET-MAD (188 atoms): 233 s on 16 vCPUs (AMD EPYC).", "r²SCAN+rVV10 relaxation of a slab, 6 runs (80 to 188 atoms): 48 to 4,964 s each on 16 vCPUs (AMD EPYC, Intel Xeon)."]}